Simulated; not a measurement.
{"series": "Hf0.5Zr0.5O2 with n Sr on cation sites and n anion vacancies, in a cell of 32 formula units, as a (001) film at 0% strain", "what_changes": "the number n", "about": "These values are gathered from the members' own records, and the series may have further members that aren't given here. A pair of members is compared in the methods that have both. The methods disagree on it if two put it in opposite orders, each by more than any stated margin, and it's otherwise too close to tell if one is within that margin. Signs are counted likewise. A percentage is null where the mean size is within the margin. Agreement between methods doesn't show that they're right.", "quantities": [{"quantity": "the monoclinic (P2₁/c) phase's energy over that of the polar phase in the film's named orientation, in meV per formula unit", "methods_and_checks": ["DFT, from structures that the learned potential PET-MAD proposed. Each semilocal functional has its own relaxations, and any other method is a single point on those of r²SCAN+rVV10. A film is a bulk cell, strained from its own composition's stress-free polar phase. This phase takes its lowest orientation on that plane in r²SCAN+rVV10, while the polar one that it's set against isn't turned. The other methods mostly keep that orientation, which needn't be their lowest. The nearest checks against measurements follow, for r²SCAN+rVV10. The tetragonal phase's energy over the monoclinic's at 0 K, against the heats of that change in hot HfO2 and ZrO2: 28% too high on 2 values (mark 30%); the change is 98% off. This missed our marks. Whether the dopants with which one lab found a high remanent polarisation (Y, La, Sr, Ba, Nd, Sm and Er) favour polar over monoclinic HfO2, at 6.25%, more than those with a low one (Al, Ga, In, Mg, Co and Ni): 42 of 42 pairs go the right way. This met our marks. The order within either group wasn't tested. Which way HfO2's phases move with more Y, Sr, Ba, Mg or Ce, against experiment: 5 of 6 go the right way. This met our marks. The wrong one is Mg's."], "members": [{"member": "n = 0 (Hf16Zr16O64)", "r²SCAN+rVV10": -34.3, "r²SCAN": -48.2, "PBEsol": -50.7, "LDA": -39.8, "HSE06": -55.8}, {"member": "n = 1 (Zr16Hf15SrO63)", "r²SCAN+rVV10": -20.4, "r²SCAN": -34.1, "PBEsol": -36.3, "LDA": -24.9, "HSE06": -42.2}, {"member": "n = 2 (Hf15Zr15Sr2O62)", "r²SCAN": -23.4, "PBEsol": -25.5, "LDA": -14.3, "HSE06": -31.4}]}, {"quantity": "the tetragonal (P4₂/nmc) phase's energy over that of the polar phase in the film's named orientation, in meV per formula unit", "methods_and_checks": ["DFT, from structures that the learned potential PET-MAD proposed. Each semilocal functional has its own relaxations, and any other method is a single point on those of r²SCAN+rVV10. A film is a bulk cell, strained from its own composition's stress-free polar phase. This phase takes its lowest orientation on that plane in r²SCAN+rVV10, while the polar one that it's set against isn't turned. The other methods mostly keep that orientation, which needn't be their lowest. The nearest checks against measurements follow, for r²SCAN+rVV10. The tetragonal phase's energy over the monoclinic's at 0 K, against the heats of that change in hot HfO2 and ZrO2: 28% too high on 2 values (mark 30%); the change is 98% off. This missed our marks. Whether the dopants with which one lab found a high remanent polarisation (Y, La, Sr, Ba, Nd, Sm and Er) favour polar over monoclinic HfO2, at 6.25%, more than those with a low one (Al, Ga, In, Mg, Co and Ni): 42 of 42 pairs go the right way. This met our marks. The order within either group wasn't tested. Which way HfO2's phases move with more Y, Sr, Ba, Mg or Ce, against experiment: 5 of 6 go the right way. This met our marks. The wrong one is Mg's."], "members": [{"member": "n = 0 (Hf16Zr16O64)", "r²SCAN+rVV10": 58.8, "r²SCAN": 60.0, "PBEsol": 56.3, "LDA": 49.5, "HSE06": 58.5}, {"member": "n = 1 (Zr16Hf15SrO63)", "note": "Its own record lists a doubt. The cell that is listed as tetragonal is so only on average. It has distorted with the cell's own period, and only 37% of the Hf and Zr that could have eight bonds keep them. An undistorted tetragonal phase would lie higher.", "r²SCAN+rVV10": 40.2, "r²SCAN": 39.5, "PBEsol": 36.2, "LDA": 33.2, "HSE06": 35.6}, {"member": "n = 2 (Hf15Zr15Sr2O62)", "note": "Its own record lists a doubt. The cell that is listed as tetragonal is so only on average. It has distorted with the cell's own period, and only 36% of the Hf and Zr that could have eight bonds keep them. An undistorted tetragonal phase would lie higher.", "r²SCAN": -4.1, "PBEsol": -7.5, "LDA": -15.2, "HSE06": -7.8}]}, {"quantity": "the best-oriented polar phase's energy over that of the polar phase in the film's named orientation, in meV per formula unit", "methods_and_checks": ["DFT, from structures that the learned potential PET-MAD proposed. Each semilocal functional has its own relaxations, and any other method is a single point on those of r²SCAN+rVV10. A film is a bulk cell, strained from its own composition's stress-free polar phase. This phase takes its lowest orientation on that plane in r²SCAN+rVV10, while the polar one that it's set against isn't turned. The other methods mostly keep that orientation, which needn't be their lowest. The nearest checks against measurements follow, for r²SCAN+rVV10. The tetragonal phase's energy over the monoclinic's at 0 K, against the heats of that change in hot HfO2 and ZrO2: 28% too high on 2 values (mark 30%); the change is 98% off. This missed our marks. Whether the dopants with which one lab found a high remanent polarisation (Y, La, Sr, Ba, Nd, Sm and Er) favour polar over monoclinic HfO2, at 6.25%, more than those with a low one (Al, Ga, In, Mg, Co and Ni): 42 of 42 pairs go the right way. This met our marks. The order within either group wasn't tested. Which way HfO2's phases move with more Y, Sr, Ba, Mg or Ce, against experiment: 5 of 6 go the right way. This met our marks. The wrong one is Mg's."], "members": [{"member": "n = 0 (Hf16Zr16O64)", "r²SCAN+rVV10": 0.0, "r²SCAN": 0.0, "PBEsol": 0.0, "LDA": 0.0, "HSE06": 0.0}, {"member": "n = 1 (Zr16Hf15SrO63)", "r²SCAN+rVV10": 0.0, "r²SCAN": 0.0, "PBEsol": 0.0, "LDA": 0.0, "HSE06": 0.0}, {"member": "n = 2 (Hf15Zr15Sr2O62)", "r²SCAN+rVV10": 0.0, "r²SCAN": 0.0, "PBEsol": 0.0, "LDA": 0.0, "HSE06": 0.0}], "agreement": {"margin": 2.0, "all methods": {"on_each_member's_sign": {"agree": 0, "disagree": 0, "too_close_to_tell": 3}, "on_each_pair's_order": {"agree": 0, "disagree": 0, "too_close_to_tell": 3}}, "r²SCAN against r²SCAN+rVV10": {"on_each_member's_sign": {"agree": 0, "disagree": 0, "too_close_to_tell": 3}, "on_each_pair's_order": {"agree": 0, "disagree": 0, "too_close_to_tell": 3}, "mean_difference": 0.0, "mean_absolute_difference_as_percent_of_the_mean_size": null, "mean_absolute_difference_in_changes_between_members_as_percent_of_their_mean_size": null}, "PBEsol against r²SCAN+rVV10": {"on_each_member's_sign": {"agree": 0, "disagree": 0, "too_close_to_tell": 3}, "on_each_pair's_order": {"agree": 0, "disagree": 0, "too_close_to_tell": 3}, "mean_difference": 0.0, "mean_absolute_difference_as_percent_of_the_mean_size": null, "mean_absolute_difference_in_changes_between_members_as_percent_of_their_mean_size": null}, "LDA against r²SCAN+rVV10": {"on_each_member's_sign": {"agree": 0, "disagree": 0, "too_close_to_tell": 3}, "on_each_pair's_order": {"agree": 0, "disagree": 0, "too_close_to_tell": 3}, "mean_difference": 0.0, "mean_absolute_difference_as_percent_of_the_mean_size": null, "mean_absolute_difference_in_changes_between_members_as_percent_of_their_mean_size": null}, "HSE06 against r²SCAN+rVV10": {"on_each_member's_sign": {"agree": 0, "disagree": 0, "too_close_to_tell": 3}, "on_each_pair's_order": {"agree": 0, "disagree": 0, "too_close_to_tell": 3}, "mean_difference": 0.0, "mean_absolute_difference_as_percent_of_the_mean_size": null, "mean_absolute_difference_in_changes_between_members_as_percent_of_their_mean_size": null}}}, {"quantity": "the polar phase's gap, in eV", "methods_and_checks": ["DFT, from structures that the learned potential PET-MAD proposed. Each semilocal functional has its own relaxations, and any other method is a single point on those of r²SCAN+rVV10. A film is a bulk cell, strained from its own composition's stress-free polar phase. The gap counts a defect's level. The nearest checks against measurements follow. The HSE06 gap, against a film of Hf0.5Zr0.5O2: 6% too high on 1 value (mark 10%). This met our marks."], "members": [{"member": "n = 0 (Hf16Zr16O64)", "r²SCAN+rVV10": 4.58, "r²SCAN": 4.58, "PBEsol": 4.03, "LDA": 4.06, "HSE06": 5.72}, {"member": "n = 1 (Zr16Hf15SrO63)", "r²SCAN+rVV10": 4.05, "r²SCAN": 4.09, "PBEsol": 3.59, "LDA": 3.56, "HSE06": 5.16}, {"member": "n = 2 (Hf15Zr15Sr2O62)", "r²SCAN+rVV10": 4.01, "r²SCAN": 4.06, "PBEsol": 3.55, "LDA": 3.52, "HSE06": 5.11}], "agreement": {"margin": 0.03, "all methods": {"on_each_member's_sign": {"agree": 3, "disagree": 0}, "on_each_pair's_order": {"agree": 2, "disagree": 0, "too_close_to_tell": 1}}, "r²SCAN against r²SCAN+rVV10": {"on_each_member's_sign": {"agree": 3, "disagree": 0}, "on_each_pair's_order": {"agree": 2, "disagree": 0, "too_close_to_tell": 1}, "mean_difference": 0.03, "mean_absolute_difference_as_percent_of_the_mean_size": 0.7, "mean_absolute_difference_in_changes_between_members_as_percent_of_their_mean_size": 8.8}, "PBEsol against r²SCAN+rVV10": {"on_each_member's_sign": {"agree": 3, "disagree": 0}, "on_each_pair's_order": {"agree": 3, "disagree": 0}, "mean_difference": -0.49, "mean_absolute_difference_as_percent_of_the_mean_size": 11.6, "mean_absolute_difference_in_changes_between_members_as_percent_of_their_mean_size": 15.8}, "LDA against r²SCAN+rVV10": {"on_each_member's_sign": {"agree": 3, "disagree": 0}, "on_each_pair's_order": {"agree": 3, "disagree": 0}, "mean_difference": -0.5, "mean_absolute_difference_as_percent_of_the_mean_size": 11.9, "mean_absolute_difference_in_changes_between_members_as_percent_of_their_mean_size": 5.3}, "HSE06 against r²SCAN+rVV10": {"on_each_member's_sign": {"agree": 3, "disagree": 0}, "on_each_pair's_order": {"agree": 3, "disagree": 0}, "mean_difference": 1.12, "mean_absolute_difference_as_percent_of_the_mean_size": 26.5, "mean_absolute_difference_in_changes_between_members_as_percent_of_their_mean_size": 7.0}}}, {"quantity": "the barrier to uniform reversal by the tetragonal structure, in meV per formula unit", "methods_and_checks": ["DFT, from structures that the learned potential PET-MAD proposed. Each semilocal functional has its own relaxations, and any other method is a single point on those of r²SCAN+rVV10. A film is a bulk cell, strained from its own composition's stress-free polar phase. A barrier is its top over the starting state, so it leaves out the larger climb from any lower structure on the way. Barriers have no measured values. The nearest checks against measurements follow, for r²SCAN+rVV10. The steepest slope of a uniform reversal's energy against its polarisation, on the route where it's least, against the coercive fields along c of (111) HfO2 films with Ce, Y or Zr: 7.7 times as large on 5 values (mark 50%). This missed our marks. Films switch by nuclei and moving walls."], "members": [{"member": "n = 0 (Hf16Zr16O64)", "r²SCAN+rVV10": 64.5, "r²SCAN": 63.1, "PBEsol": 61.8, "LDA": 60.5, "HSE06": 61.9}, {"member": "n = 1 (Zr16Hf15SrO63)", "r²SCAN+rVV10": 58.6, "r²SCAN": 57.5, "PBEsol": 55.0, "LDA": 52.3, "HSE06": 54.4}, {"member": "n = 2 (Hf15Zr15Sr2O62)", "note": "No value, as the reversed state relaxed to a structure nearer to the tetragonal phase."}], "agreement": {"margin": 2.0, "all methods": {"on_each_member's_sign": {"agree": 2, "disagree": 0}, "on_each_pair's_order": {"agree": 1, "disagree": 0}}, "r²SCAN against r²SCAN+rVV10": {"on_each_member's_sign": {"agree": 2, "disagree": 0}, "on_each_pair's_order": {"agree": 1, "disagree": 0}, "mean_difference": -1.25, "mean_absolute_difference_as_percent_of_the_mean_size": 2.0, "mean_absolute_difference_in_changes_between_members_as_percent_of_their_mean_size": 5.1}, "PBEsol against r²SCAN+rVV10": {"on_each_member's_sign": {"agree": 2, "disagree": 0}, "on_each_pair's_order": {"agree": 1, "disagree": 0}, "mean_difference": -3.15, "mean_absolute_difference_as_percent_of_the_mean_size": 5.1, "mean_absolute_difference_in_changes_between_members_as_percent_of_their_mean_size": 15.3}, "LDA against r²SCAN+rVV10": {"on_each_member's_sign": {"agree": 2, "disagree": 0}, "on_each_pair's_order": {"agree": 1, "disagree": 0}, "mean_difference": -5.15, "mean_absolute_difference_as_percent_of_the_mean_size": 8.4, "mean_absolute_difference_in_changes_between_members_as_percent_of_their_mean_size": 39.0}, "HSE06 against r²SCAN+rVV10": {"on_each_member's_sign": {"agree": 2, "disagree": 0}, "on_each_pair's_order": {"agree": 1, "disagree": 0}, "mean_difference": -3.4, "mean_absolute_difference_in_changes_between_members_as_percent_of_their_mean_size": 27.1}}}, {"quantity": "the barrier to uniform reversal across the cation planes, in meV per formula unit", "methods_and_checks": ["DFT, from structures that the learned potential PET-MAD proposed. Each semilocal functional has its own relaxations, and any other method is a single point on those of r²SCAN+rVV10. A film is a bulk cell, strained from its own composition's stress-free polar phase. A barrier is its top over the starting state, so it leaves out the larger climb from any lower structure on the way. Barriers have no measured values. The nearest checks against measurements follow, for r²SCAN+rVV10. The steepest slope of a uniform reversal's energy against its polarisation, on the route where it's least, against the coercive fields along c of (111) HfO2 films with Ce, Y or Zr: 7.7 times as large on 5 values (mark 50%). This missed our marks. Films switch by nuclei and moving walls."], "members": [{"member": "n = 0 (Hf16Zr16O64)", "r²SCAN+rVV10": 150.5, "r²SCAN": 164.5, "PBEsol": 154.6, "LDA": 150.6, "HSE06": 183.8}, {"member": "n = 1 (Zr16Hf15SrO63)", "r²SCAN+rVV10": 148.0, "r²SCAN": 159.8, "PBEsol": 149.8, "LDA": 147.1, "HSE06": 176.4}, {"member": "n = 2 (Hf15Zr15Sr2O62)", "r²SCAN+rVV10": 133.1, "r²SCAN": 142.0, "PBEsol": 133.7, "LDA": 133.5, "HSE06": 155.7}], "agreement": {"margin": 2.0, "all methods": {"on_each_member's_sign": {"agree": 3, "disagree": 0}, "on_each_pair's_order": {"agree": 3, "disagree": 0}}, "r²SCAN against r²SCAN+rVV10": {"on_each_member's_sign": {"agree": 3, "disagree": 0}, "on_each_pair's_order": {"agree": 3, "disagree": 0}, "mean_difference": 11.6, "mean_absolute_difference_as_percent_of_the_mean_size": 8.0, "mean_absolute_difference_in_changes_between_members_as_percent_of_their_mean_size": 29.3}, "PBEsol against r²SCAN+rVV10": {"on_each_member's_sign": {"agree": 3, "disagree": 0}, "on_each_pair's_order": {"agree": 3, "disagree": 0}, "mean_difference": 2.17, "mean_absolute_difference_as_percent_of_the_mean_size": 1.5, "mean_absolute_difference_in_changes_between_members_as_percent_of_their_mean_size": 20.1}, "LDA against r²SCAN+rVV10": {"on_each_member's_sign": {"agree": 3, "disagree": 0}, "on_each_pair's_order": {"agree": 3, "disagree": 0}, "mean_difference": -0.133, "mean_absolute_difference_as_percent_of_the_mean_size": 0.3, "mean_absolute_difference_in_changes_between_members_as_percent_of_their_mean_size": 7.5}, "HSE06 against r²SCAN+rVV10": {"on_each_member's_sign": {"agree": 3, "disagree": 0}, "on_each_pair's_order": {"agree": 3, "disagree": 0}, "mean_difference": 28.1, "mean_absolute_difference_as_percent_of_the_mean_size": 19.5, "mean_absolute_difference_in_changes_between_members_as_percent_of_their_mean_size": 61.5}}}, {"quantity": "the barrier on the lowest free path found, in meV per formula unit", "methods_and_checks": ["DFT, from structures that the learned potential PET-MAD proposed. Each semilocal functional has its own relaxations, and any other method is a single point on those of r²SCAN+rVV10. A film is a bulk cell, strained from its own composition's stress-free polar phase. A barrier is its top over the starting state, so it leaves out the larger climb from any lower structure on the way. On a free path the rows of atoms needn't reverse in step, so its barrier depends on the cell's size. The main method is r²SCAN+rVV10. The other methods have only the saddle that is highest in the main one. Barriers have no measured values. The nearest checks against measurements follow, for r²SCAN+rVV10. The steepest slope of a uniform reversal's energy against its polarisation, on the route where it's least, against the coercive fields along c of (111) HfO2 films with Ce, Y or Zr: 7.7 times as large on 5 values (mark 50%). This missed our marks. Films switch by nuclei and moving walls."], "members": [{"member": "n = 0 (Hf16Zr16O64)", "r²SCAN+rVV10": 35.5, "r²SCAN": 36.3, "PBEsol": 32.4, "LDA": 34.7, "HSE06": 38.9}, {"member": "n = 1 (Zr16Hf15SrO63)", "r²SCAN+rVV10": 35.9, "r²SCAN": 35.5, "PBEsol": 32.0, "LDA": 35.1, "HSE06": 37.1}, {"member": "n = 2 (Hf15Zr15Sr2O62)", "note": "Not every route had a reversed state to search towards.", "r²SCAN+rVV10": 24.8, "r²SCAN": 30.0, "PBEsol": 27.0, "LDA": 24.9, "HSE06": 35.1}], "agreement": {"margin": 2.0, "all methods": {"on_each_member's_sign": {"agree": 3, "disagree": 0}, "on_each_pair's_order": {"agree": 1, "disagree": 0, "too_close_to_tell": 2}}, "r²SCAN against r²SCAN+rVV10": {"on_each_member's_sign": {"agree": 3, "disagree": 0}, "on_each_pair's_order": {"agree": 2, "disagree": 0, "too_close_to_tell": 1}, "mean_difference": 1.87, "mean_absolute_difference_as_percent_of_the_mean_size": 6.7, "mean_absolute_difference_in_changes_between_members_as_percent_of_their_mean_size": 50.5}, "PBEsol against r²SCAN+rVV10": {"on_each_member's_sign": {"agree": 3, "disagree": 0}, "on_each_pair's_order": {"agree": 2, "disagree": 0, "too_close_to_tell": 1}, "mean_difference": -1.6, "mean_absolute_difference_as_percent_of_the_mean_size": 9.6, "mean_absolute_difference_in_changes_between_members_as_percent_of_their_mean_size": 55.0}, "LDA against r²SCAN+rVV10": {"on_each_member's_sign": {"agree": 3, "disagree": 0}, "on_each_pair's_order": {"agree": 2, "disagree": 0, "too_close_to_tell": 1}, "mean_difference": -0.5, "mean_absolute_difference_as_percent_of_the_mean_size": 1.8, "mean_absolute_difference_in_changes_between_members_as_percent_of_their_mean_size": 8.1}, "HSE06 against r²SCAN+rVV10": {"on_each_member's_sign": {"agree": 3, "disagree": 0}, "on_each_pair's_order": {"agree": 1, "disagree": 0, "too_close_to_tell": 2}, "mean_difference": 4.97, "mean_absolute_difference_as_percent_of_the_mean_size": 15.5, "mean_absolute_difference_in_changes_between_members_as_percent_of_their_mean_size": 82.0}}}, {"quantity": "the polarisation that reverses by the tetragonal structure, in μC/cm²", "methods_and_checks": ["DFT, from structures that the learned potential PET-MAD proposed. Each semilocal functional has its own relaxations, and any other method is a single point on those of r²SCAN+rVV10. A film is a bulk cell, strained from its own composition's stress-free polar phase. The nearest checks against measurements follow, for r²SCAN+rVV10. The polarisation by the tetragonal route, against spontaneous ones inferred from Y-doped HfO2 films: 12% off on 3 values (mark 20%). This met our marks. That polarisation, against √3 times the remanent one of (111) HfO2 films with Ce, Y or Zr: 2.1 times as large on 5 values (mark 20%); the changes are 46% off; 2 of 2 go the right way. This missed our marks. A remanent value counts only the part of a film that is polar and switches."], "members": [{"member": "n = 0 (Hf16Zr16O64)", "r²SCAN+rVV10": 53.8, "r²SCAN": 52.0, "PBEsol": 54.5, "LDA": 56.6}, {"member": "n = 1 (Zr16Hf15SrO63)", "r²SCAN+rVV10": 48.5, "r²SCAN": 46.8, "PBEsol": 49.2, "LDA": 50.9}, {"member": "n = 2 (Hf15Zr15Sr2O62)", "note": "No value, as the reversed state relaxed to a structure nearer to the tetragonal phase."}], "agreement": {"margin": 0.3, "all methods": {"on_each_member's_sign": {"agree": 2, "disagree": 0}, "on_each_pair's_order": {"agree": 1, "disagree": 0}}, "r²SCAN against r²SCAN+rVV10": {"on_each_member's_sign": {"agree": 2, "disagree": 0}, "on_each_pair's_order": {"agree": 1, "disagree": 0}, "mean_difference": -1.75, "mean_absolute_difference_as_percent_of_the_mean_size": 3.4, "mean_absolute_difference_in_changes_between_members_as_percent_of_their_mean_size": 1.9}, "PBEsol against r²SCAN+rVV10": {"on_each_member's_sign": {"agree": 2, "disagree": 0}, "on_each_pair's_order": {"agree": 1, "disagree": 0}, "mean_difference": 0.7, "mean_absolute_difference_as_percent_of_the_mean_size": 1.4, "mean_absolute_difference_in_changes_between_members_as_percent_of_their_mean_size": 0.0}, "LDA against r²SCAN+rVV10": {"on_each_member's_sign": {"agree": 2, "disagree": 0}, "on_each_pair's_order": {"agree": 1, "disagree": 0}, "mean_difference": 2.6, "mean_absolute_difference_as_percent_of_the_mean_size": 5.1, "mean_absolute_difference_in_changes_between_members_as_percent_of_their_mean_size": 7.5}}}, {"quantity": "the polarisation that reverses across the cation planes, in μC/cm²", "methods_and_checks": ["DFT, from structures that the learned potential PET-MAD proposed. Each semilocal functional has its own relaxations, and any other method is a single point on those of r²SCAN+rVV10. A film is a bulk cell, strained from its own composition's stress-free polar phase. The nearest checks against measurements follow, for r²SCAN+rVV10. The polarisation by the tetragonal route, against spontaneous ones inferred from Y-doped HfO2 films: 12% off on 3 values (mark 20%). This met our marks. That polarisation, against √3 times the remanent one of (111) HfO2 films with Ce, Y or Zr: 2.1 times as large on 5 values (mark 20%); the changes are 46% off; 2 of 2 go the right way. This missed our marks. A remanent value counts only the part of a film that is polar and switches."], "members": [{"member": "n = 0 (Hf16Zr16O64)", "r²SCAN+rVV10": 67.3, "r²SCAN": 68.5, "PBEsol": 66.9, "LDA": 66.8}, {"member": "n = 1 (Zr16Hf15SrO63)", "r²SCAN+rVV10": 65.1, "r²SCAN": 66.4, "PBEsol": 65.1, "LDA": 65.0}, {"member": "n = 2 (Hf15Zr15Sr2O62)", "r²SCAN+rVV10": 62.3, "r²SCAN": 63.6, "PBEsol": 62.6, "LDA": 62.5}], "agreement": {"margin": 0.3, "all methods": {"on_each_member's_sign": {"agree": 3, "disagree": 0}, "on_each_pair's_order": {"agree": 3, "disagree": 0}}, "r²SCAN against r²SCAN+rVV10": {"on_each_member's_sign": {"agree": 3, "disagree": 0}, "on_each_pair's_order": {"agree": 3, "disagree": 0}, "mean_difference": 1.27, "mean_absolute_difference_as_percent_of_the_mean_size": 2.0, "mean_absolute_difference_in_changes_between_members_as_percent_of_their_mean_size": 2.0}, "PBEsol against r²SCAN+rVV10": {"on_each_member's_sign": {"agree": 3, "disagree": 0}, "on_each_pair's_order": {"agree": 3, "disagree": 0}, "mean_difference": -0.0333, "mean_absolute_difference_as_percent_of_the_mean_size": 0.4, "mean_absolute_difference_in_changes_between_members_as_percent_of_their_mean_size": 14.0}, "LDA against r²SCAN+rVV10": {"on_each_member's_sign": {"agree": 3, "disagree": 0}, "on_each_pair's_order": {"agree": 3, "disagree": 0}, "mean_difference": -0.133, "mean_absolute_difference_as_percent_of_the_mean_size": 0.4, "mean_absolute_difference_in_changes_between_members_as_percent_of_their_mean_size": 14.0}}}]}